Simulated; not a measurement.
{"formula": "Zn8Se7S", "space_group": "F-43m", "property": "point defect", "of": {"defect": "interstitial H"}, "method": {"name": "DD-RSH-CAM supercell at one k-point, with the atoms relaxed from where r²SCAN left them after a search in PBEsol, and corrected for its size, with r²SCAN's changes of energy in a larger supercell of 128 atoms", "program": "VASP 6.6.1, with our DFT code for the band gap and the permittivities, and pydefect 0.10.1 for the correction", "known_error": "Hydrogen's levels were 0.13 eV from measured ones on average in eight semiconductors; those tests had no larger supercell and no relaxation in the hybrid."}, "notes": ["Only its likeliest places were calculated, so a lower one may have been missed.", "The remaining notes are on the crystal's structure and ground state.", "The gap in r²SCAN is typically 20 to 30% too narrow, by our tests."], "values": {"stable_charges": null, "transition_levels": null}, "structure": {"cell": {"a": 11.264}, "sites": [["Zn", "16e", 0.1252, 0.1252, 0.1252], ["Zn", "16e", 0.6216, 0.6216, 0.6216], ["Se", "4a", 0, 0, 0], ["Se", "24g", 0.5006, 0.25, 0.25], ["S", "4b", 0.5, 0.5, 0.5]], "relaxed_in": "r²SCAN", "starting_structure": "an ordered model of a disordered alloy, made by putting other elements into a structure from the Materials Project or the Crystallography Open Database and relaxing it with the learned potential PET-OMat"}, "ground_state": {"method": "r²SCAN", "program": "our DFT code", "energy_above_hull_meV_per_atom": 5, "magnetic_order": "none"}, "notes_on_the_results": {"notes": ["Charges from +1 to −1 were calculated, in a supercell of 64 atoms whose images lie 11.3 Å apart. There, at one mean-value k-point, away from Γ, VASP relaxed 18 defect structures with PBEsol, and then, with r²SCAN, the best at each charge that the defect held. A relaxation stops, often at its first step in the second functional, once it is predicted to gain under 4 meV more in the first or 8 meV in the second, and that gain is counted. One that runs out of steps may have up to 50 meV left. The size correction (after Kumagai and Oba) uses a static permittivity of 9.4.", "VASP then relaxed the perfect cell and four of the defect's structures in DD-RSH-CAM, on the same lattice. The perfect cell's atoms moved by up to 0.02 Å, which gained 0.04 eV, and the defect's structures were given the same moves beforehand. The valence-band top is the perfect cell's highest level, moved by r²SCAN's step from its k-point to the true top. The gap of 3.05 eV is DD-RSH-CAM's by our DFT code on r²SCAN's structure, less the 0.05 eV by which relaxing narrowed it at the cell's k-point. DD-RSH-CAM's share of exact exchange falls from 100% at short range to 16% at long range, which is the inverse of the crystal's electronic permittivity, and is half way between at 0.4 Å.", "With r²SCAN, VASP also relaxed the states that are stable or nearly so in a larger supercell, of 128 atoms whose images lie 15.9 Å apart, and corrected them likewise. That changed their energies by −0.04 eV at +1, −0.11 eV at 0 and +0.04 eV at −1. DD-RSH-CAM wasn't run in that cell, and its energies at those charges are given the same changes.", "Its levels in DD-RSH-CAM aren't settled, since the perfect crystal itself gains 0.25 eV in that hybrid, on r²SCAN's lattice, by the distortion that the defect sets off.", "Counting from the valence-band top, the study from r²SCAN's energies, in HSE06's gap of 2.5 eV, has (+1/−1) at 1.71 eV. That puts (+1/−1) 0.75 eV below HSE06's conduction-band bottom.", "These further numbers aren't settled. By DD-RSH-CAM's own states, at +1, 0 and −1, (+1/−1) lies 0.90 eV below the conduction-band bottom, and the metastable (+1/0) lies 0.28 eV below the conduction-band bottom."]}, "run_times": {"this_property": ["Our DFT code, r²SCAN DFPT permittivity and Born charges with their ground state (16 atoms, 4×4×4 k-mesh, further k-points of its own for the field's response): 32 s on 16 vCPUs (AMD EPYC).", "Our DFT code, RPA@r²SCAN dielectric matrix at one q-point with its ground state (16 atoms, 1 k-point, 1,490 empty bands, 150 eV screening cutoff): 21 s on 16 vCPUs (AMD EPYC).", "Our DFT code, DD-RSH-CAM single point (16 atoms, 3×3×3 k-mesh): 41 s on 16 vCPUs (AMD EPYC).", "Our DFT code, DD-RSH-CAM's screened stand-in single point with band energies (16 atoms, 3×3×3 k-mesh, bands at 1 k-point): 57 s on 16 vCPUs (AMD EPYC).", "Our DFT code, r²SCAN single point (16 atoms, 3×3×3 k-mesh): 11 s on 4 vCPUs (AMD EPYC).", "Our DFT code, HSE06 single point with band energies (16 atoms, 3×3×3 k-mesh, bands at 1 k-point): 40 s on 16 vCPUs (AMD EPYC).", "Our DFT code, r²SCAN single point with band energies (16 atoms, 4×4×4 k-mesh, bands at 4 k-points): 17 s on 4 vCPUs (AMD EPYC).", "Our DFT code, r²SCAN DFPT Γ-point phonons, permittivity and Born charges with their ground state (16 atoms, 4×4×4 k-mesh, further k-points of its own for the field's response): 63 s on 16 vCPUs (AMD EPYC).", "pydefect, finite-size charge corrections, 27 runs: 1 to 6 s each on 4 vCPUs, summing to 62 s.", "Its runs, timed or not, include those on the perfect crystal, and the semilocal search for the defect's structures."]}}